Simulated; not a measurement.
{"formula": "CaU3Ti8O24", "space_group": "P-1", "property": "Bader charges", "method": {"name": "r²SCAN+U (U = 1 eV on uranium and 1.4 eV on Ti), with Bader's analysis of the density", "program": "our DFT code", "known_error": "In our tests on over 100 crystals, our DFT code's and VASP's mean charges of an element differed by 0.01 e in the median, and by about 0.3 e at most, in perchlorates, where our DFT code's match a calculation with all the electrons."}, "notes": ["Sites are numbered by element in the order of the structure's list, and are given only where an element's atoms differ by 0.05 e or more.", "A Bader charge is not an oxidation state: in a salt it's usually smaller, and in an alloy it also counts how the atoms share the space.", "Our own script averages the atoms' charges, and gives any maximum of the density on a bond between two like atoms of a non-metal or metalloid to those atoms.", "The values leave out spin–orbit coupling.", "The remaining notes are on the crystal's structure and ground state.", "The ground state's moments on uranium are the spins alone, without the orbital moments that spin–orbit coupling brings. The real moments on uranium, and their order, may be quite different, or they may vanish.", "In our tests on UO₂, CeO₂ and CeF₃, the gap in r²SCAN+U was about 1 to 3 eV too narrow (against the measured gaps in Chen and Kaltsoyannis, J. Phys. Chem. C 126, 11426, 2022; Lukens et al., Chemical Science, 2023; and Itoh et al., Journal of Luminescence, 2009).", "With spin–orbit coupling a gap in r²SCAN+U is usually too narrow, so it needn't be nearer the real one than the gap without.", "r²SCAN+U can choose the wrong magnetic order, or give one to a crystal that really has none."], "caution": "The crystal's structure or ground state is in some doubt; see the notes after the results.", "structure": {"cell": {"a": 7.453, "b": 7.858, "c": 8.408, "alpha": 99.22, "beta": 111.5, "gamma": 94.96}, "sites": [["Ca", "1a", 0, 0, 0], ["U", "1h", 0.5, 0.5, 0.5], ["U", "2i", 0.2505, 0.7528, 0.7517], ["Ti", "2i", 0.0633, 0.679, 0.2779], ["Ti", "2i", 0.1766, 0.075, 0.4584], ["Ti", "2i", 0.3168, 0.4237, 0.0334], ["Ti", "2i", 0.4341, 0.8252, 0.2151], ["O", "2i", 0.0099, 0.1519, 0.5778], ["O", "2i", 0.0293, 0.1694, 0.2752], ["O", "2i", 0.0996, 0.2593, 0.9395], ["O", "2i", 0.1469, 0.5126, 0.8108], ["O", "2i", 0.2097, 0.6026, 0.4955], ["O", "2i", 0.2583, 0.5905, 0.1994], ["O", "2i", 0.2514, 0.9067, 0.3107], ["O", "2i", 0.3006, 0.8975, 0.0077], ["O", "2i", 0.3517, 0.9925, 0.688], ["O", "2i", 0.3948, 0.2509, 0.5548], ["O", "2i", 0.4697, 0.3339, 0.23], ["O", "2i", 0.4876, 0.3477, 0.9233]], "relaxed_in": "r²SCAN+U (U = 1 eV on uranium and 1.4 eV on Ti)", "starting_structure": "a calculated one from the Materials Project"}, "values": {"mean_charges_e": {"Ca": 1.65, "U": 2.85, "Ti": 2.39, "O": -1.22}, "charges_of_unlike_sites_e": {"U1": 2.7, "U2": 2.92, "O1": -1.24, "O2": -1.19, "O3": -1.19, "O4": -1.22, "O5": -1.22, "O6": -1.26, "O7": -1.25, "O8": -1.19, "O9": -1.22, "O10": -1.23, "O11": -1.21, "O12": -1.25}, "mean_basin_volumes_Å3": {"Ca": 11.8, "U": 15.8, "Ti": 6.9, "O": 13.8}}, "ground_state": {"method": "r²SCAN+U", "program": "our DFT code", "energy_above_hull_meV_per_atom": 0, "magnetic_order": "ferromagnetic", "kind_of_order_is_decided_in_this_method": false}, "notes_on_the_results": {"notes": ["The remaining notes are on the crystal's structure and ground state.", "The magnetic order is undecided, since the lowest states are too close to rank with confidence.", "The ground state's band edges weren't searched for again with spin–orbit coupling, so its gap with that may be too wide."]}, "run_times": {"this_property": ["Our DFT code, r²SCAN+U single point with Bader charges (36 atoms, 120 k-points, spin-polarised): 4.5 min on 16 vCPUs (Intel Xeon)."]}}